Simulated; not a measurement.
{"series": "The ions of IrF₃₋ₙ(NH2)ₙ, in the gas", "what_changes": "the number of F ligands that NH2 replaces, n", "about": "These values are gathered from the members' own records, and the series may have further members that aren't given here. A pair of members is compared in the methods that have both. The methods disagree on it if two put it in opposite orders, each by more than any stated margin, and it's otherwise too close to tell if one is within that margin. Signs are counted likewise. A percentage is null where the mean size is within the margin. Agreement between methods doesn't show that they're right.", "quantities": [{"quantity": "the vertical ionisation energy, in eV", "methods_and_checks": ["Single points in PySCF, in a triple-zeta basis with diffuse functions (quadruple zeta for CCSD(T)), on ωB97X-D3(BJ) structures, with a shared spin–orbit shift and, unless the value is vertical, zero-point energy. A member may never have been made. The check that follows covers only the members that are marked as within it. On 24 measured vertical ionisation energies of transition metals' compounds (d⁰ and d¹⁰ halides and oxides, metallocenes and two carbonyls), ωB97M-V is off by a mean of 0.22 eV (2.3%), which passes the limit of 5% that was set beforehand, as do its trends."], "members": [{"member": "IrF3", "note": "In B2GP-PLYP-D3(BJ), IrF3⁺ at the neutral's structure slid away from the electronic state that it started in.", "ωB97M-V": 11.21, "PBE0-D3(BJ)": 11.05, "r²SCAN-D4": 10.76, "B2GP-PLYP-D3(BJ)": 11.14, "CCSD(T)": 11.19}, {"member": "IrF2(NH2)", "note": "In the reference determinant of B2GP-PLYP-D3(BJ), IrF2(NH2)⁺ at the neutral's structure is a mixture of spins (⟨S²⟩ is 0.92, against 0.75 for a pure doublet), which makes B2GP-PLYP-D3(BJ) less sure.", "ωB97M-V": 9.16, "PBE0-D3(BJ)": 9.05, "r²SCAN-D4": 8.77, "B2GP-PLYP-D3(BJ)": 9.21, "CCSD(T)": 9.13}, {"member": "Ir(NH2)3", "ωB97M-V": 7.64, "PBE0-D3(BJ)": 7.53, "r²SCAN-D4": 7.45, "B2GP-PLYP-D3(BJ)": 7.65, "CCSD(T)": 7.72}], "agreement": {"margin": 0.05, "all methods": {"on_each_member's_sign": {"agree": 3, "disagree": 0}, "on_each_pair's_order": {"agree": 3, "disagree": 0}}, "PBE0-D3(BJ) against ωB97M-V": {"on_each_member's_sign": {"agree": 3, "disagree": 0}, "on_each_pair's_order": {"agree": 3, "disagree": 0}, "mean_difference": -0.127, "mean_absolute_difference_as_percent_of_the_mean_size": 1.4, "mean_absolute_difference_in_changes_between_members_as_percent_of_their_mean_size": 1.4}, "r²SCAN-D4 against ωB97M-V": {"on_each_member's_sign": {"agree": 3, "disagree": 0}, "on_each_pair's_order": {"agree": 3, "disagree": 0}, "mean_difference": -0.343, "mean_absolute_difference_as_percent_of_the_mean_size": 3.7, "mean_absolute_difference_in_changes_between_members_as_percent_of_their_mean_size": 7.3}, "B2GP-PLYP-D3(BJ) against ωB97M-V": {"on_each_member's_sign": {"agree": 3, "disagree": 0}, "on_each_pair's_order": {"agree": 3, "disagree": 0}, "mean_difference": -0.00333, "mean_absolute_difference_as_percent_of_the_mean_size": 0.5, "mean_absolute_difference_in_changes_between_members_as_percent_of_their_mean_size": 3.4}, "CCSD(T) against ωB97M-V": {"on_each_member's_sign": {"agree": 3, "disagree": 0}, "on_each_pair's_order": {"agree": 3, "disagree": 0}, "mean_difference": 0.01, "mean_absolute_difference_as_percent_of_the_mean_size": 0.5, "mean_absolute_difference_in_changes_between_members_as_percent_of_their_mean_size": 3.1}}}, {"quantity": "the adiabatic ionisation energy, in eV", "methods_and_checks": ["Single points in PySCF, in a triple-zeta basis with diffuse functions (quadruple zeta for CCSD(T)), on ωB97X-D3(BJ) structures, with a shared spin–orbit shift and, unless the value is vertical, zero-point energy. A member may never have been made. Each ion has the lowest form that any start reached. Other isomers weren't searched for, and may lie lower. The check that follows covers only the members that are marked as within it. On 23 measured adiabatic ionisation energies of transition metals' compounds (small oxides, carbonyls, Cp compounds and three monofluorides), ωB97M-V is off by a mean of 0.22 eV (2.9%), which passes the limit of 5% that was set beforehand, as do its trends."], "members": [{"member": "IrF3", "note": "The methods disagree on the spin of IrF3⁺: the quartet is lower in PBE0-D3(BJ) and r²SCAN-D4, by up to 0.18 eV. The relaxed IrF3⁺ is taken as the doublet in every method.", "ωB97M-V": 10.84, "PBE0-D3(BJ)": 10.74, "r²SCAN-D4": 10.63, "B2GP-PLYP-D3(BJ)": 10.74, "CCSD(T)": 10.83}, {"member": "IrF2(NH2)", "note": "In the reference determinant of B2GP-PLYP-D3(BJ), IrF2(NH2)⁺ is a mixture of spins (⟨S²⟩ is 0.95, against 0.75 for a pure doublet), which makes B2GP-PLYP-D3(BJ) less sure.", "ωB97M-V": 9.03, "PBE0-D3(BJ)": 8.9, "r²SCAN-D4": 8.66, "B2GP-PLYP-D3(BJ)": 9.13, "CCSD(T)": 9.03}, {"member": "Ir(NH2)3", "ωB97M-V": 7.66, "PBE0-D3(BJ)": 7.55, "r²SCAN-D4": 7.48, "B2GP-PLYP-D3(BJ)": 7.68, "CCSD(T)": 7.75}], "agreement": {"margin": 0.05, "all methods": {"on_each_member's_sign": {"agree": 3, "disagree": 0}, "on_each_pair's_order": {"agree": 3, "disagree": 0}}, "PBE0-D3(BJ) against ωB97M-V": {"on_each_member's_sign": {"agree": 3, "disagree": 0}, "on_each_pair's_order": {"agree": 3, "disagree": 0}, "mean_difference": -0.113, "mean_absolute_difference_as_percent_of_the_mean_size": 1.2, "mean_absolute_difference_in_changes_between_members_as_percent_of_their_mean_size": 0.9}, "r²SCAN-D4 against ωB97M-V": {"on_each_member's_sign": {"agree": 3, "disagree": 0}, "on_each_pair's_order": {"agree": 3, "disagree": 0}, "mean_difference": -0.253, "mean_absolute_difference_as_percent_of_the_mean_size": 2.8, "mean_absolute_difference_in_changes_between_members_as_percent_of_their_mean_size": 6.0}, "B2GP-PLYP-D3(BJ) against ωB97M-V": {"on_each_member's_sign": {"agree": 3, "disagree": 0}, "on_each_pair's_order": {"agree": 3, "disagree": 0}, "mean_difference": 0.00667, "mean_absolute_difference_as_percent_of_the_mean_size": 0.8, "mean_absolute_difference_in_changes_between_members_as_percent_of_their_mean_size": 6.3}, "CCSD(T) against ωB97M-V": {"on_each_member's_sign": {"agree": 3, "disagree": 0}, "on_each_pair's_order": {"agree": 3, "disagree": 0}, "mean_difference": 0.0267, "mean_absolute_difference_as_percent_of_the_mean_size": 0.4, "mean_absolute_difference_in_changes_between_members_as_percent_of_their_mean_size": 3.1}}}, {"quantity": "the adiabatic electron affinity, in eV", "methods_and_checks": ["Single points in PySCF, in a triple-zeta basis with diffuse functions (quadruple zeta for CCSD(T)), on ωB97X-D3(BJ) structures, with a shared spin–orbit shift and, unless the value is vertical, zero-point energy. A member may never have been made. Each ion has the lowest form that any start reached. Other isomers weren't searched for, and may lie lower. The check that follows covers only the members that are marked as within it. On 36 measured adiabatic electron affinities of transition metals' compounds (mostly oxides and carbonyls, with only two halides), ωB97M-V is off by a mean of 0.20 eV (9.8%), which passes the limit of 12% that was set beforehand, as do its trends."], "members": [{"member": "IrF3", "note": "The doublet of IrF3⁻ lies too close to its quartet to be sure of its spin.", "ωB97M-V": 2.95, "PBE0-D3(BJ)": 2.83, "r²SCAN-D4": 2.77, "B2GP-PLYP-D3(BJ)": 2.95, "CCSD(T)": 3.01}, {"member": "IrF2(NH2)", "ωB97M-V": 2.12, "PBE0-D3(BJ)": 1.91, "r²SCAN-D4": 1.85, "B2GP-PLYP-D3(BJ)": 1.94, "CCSD(T)": 2.03}, {"member": "Ir(NH2)3", "ωB97M-V": 0.0, "PBE0-D3(BJ)": -0.12, "r²SCAN-D4": -0.11, "B2GP-PLYP-D3(BJ)": -0.09, "CCSD(T)": 0.05}], "agreement": {"margin": 0.05, "all methods": {"on_each_member's_sign": {"agree": 2, "disagree": 0, "too_close_to_tell": 1}, "on_each_pair's_order": {"agree": 3, "disagree": 0}}, "PBE0-D3(BJ) against ωB97M-V": {"on_each_member's_sign": {"agree": 2, "disagree": 0, "too_close_to_tell": 1}, "on_each_pair's_order": {"agree": 3, "disagree": 0}, "mean_difference": -0.15, "mean_absolute_difference_as_percent_of_the_mean_size": 8.9, "mean_absolute_difference_in_changes_between_members_as_percent_of_their_mean_size": 3.1}, "r²SCAN-D4 against ωB97M-V": {"on_each_member's_sign": {"agree": 2, "disagree": 0, "too_close_to_tell": 1}, "on_each_pair's_order": {"agree": 3, "disagree": 0}, "mean_difference": -0.187, "mean_absolute_difference_as_percent_of_the_mean_size": 11.0, "mean_absolute_difference_in_changes_between_members_as_percent_of_their_mean_size": 5.4}, "B2GP-PLYP-D3(BJ) against ωB97M-V": {"on_each_member's_sign": {"agree": 2, "disagree": 0, "too_close_to_tell": 1}, "on_each_pair's_order": {"agree": 3, "disagree": 0}, "mean_difference": -0.09, "mean_absolute_difference_as_percent_of_the_mean_size": 5.3, "mean_absolute_difference_in_changes_between_members_as_percent_of_their_mean_size": 6.1}, "CCSD(T) against ωB97M-V": {"on_each_member's_sign": {"agree": 2, "disagree": 0, "too_close_to_tell": 1}, "on_each_pair's_order": {"agree": 3, "disagree": 0}, "mean_difference": 0.00667, "mean_absolute_difference_as_percent_of_the_mean_size": 3.9, "mean_absolute_difference_in_changes_between_members_as_percent_of_their_mean_size": 5.1}}}, {"quantity": "the peak of the total cross section for ionisation by electrons, in Å²", "methods_and_checks": ["The binary-encounter-Bethe (BEB) model, on PySCF's Hartree–Fock orbitals with its threshold moved to DFT's ionisation energy, or on G₀W₀'s levels from ωB97X-D3(BJ). Both have core potentials beyond Ne. On 1 measured peak cross section of a transition metal's compound, BEB on Hartree–Fock's levels is off by 0.30 Å² (2.0%), but that is too few to judge."], "members": [{"member": "IrF3", "BEB on Hartree–Fock's levels": 7.19, "BEB on G₀W₀'s levels": 9.1}, {"member": "IrF2(NH2)", "BEB on Hartree–Fock's levels": 9.55, "BEB on G₀W₀'s levels": 11.6}, {"member": "Ir(NH2)3", "BEB on Hartree–Fock's levels": 14.3, "BEB on G₀W₀'s levels": 17.4}], "agreement": {"BEB on G₀W₀'s levels against BEB on Hartree–Fock's levels": {"on_each_member's_sign": {"agree": 3, "disagree": 0}, "on_each_pair's_order": {"agree": 3, "disagree": 0}, "mean_difference": 2.35, "mean_absolute_difference_as_percent_of_the_mean_size": 22.7, "mean_absolute_difference_in_changes_between_members_as_percent_of_their_mean_size": 16.7}}}, {"quantity": "the mean static electronic polarisability, in Å³", "methods_and_checks": ["ωB97M-V without its VV10 term, in PySCF, with all electrons in x2c-TZVPPall and diffuse functions. The polarisability is the electronic part alone, from the dipole in small static fields. The check that follows covers only the members that are marked as within it. On 16 measured polarisabilities (of hydrides, halides, three metallocenes and OsO4), ωB97M-V is off by a mean of 0.31 Å³ (3.6%), which passes the limit of 6% that was set beforehand, as do its trends."], "members": [{"member": "IrF3", "ωB97M-V": 5.58}, {"member": "IrF2(NH2)", "ωB97M-V": 7.08}, {"member": "Ir(NH2)3", "ωB97M-V": 10.7}]}]}